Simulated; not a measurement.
{"formula": "MnPd3O6", "space_group": "Cmmm", "property": "magnetic ordering temperature, exchange couplings and magnons", "method": {"name": "r²SCAN linear response, with a classical Monte Carlo", "program": "The DFT code and UppASD 6.0.2", "known_error": "On insulators it came within a fifth of the measured ordering temperature for 10 of 16 in our first test, but within a quarter for only 3 of 11 in a second, where it gave 0.5 to 5 times the measured one."}, "notes": ["The spins are turned slightly, with all the electrons free to relax, and the energy is mapped on E = −Σ J e·e over pairs of unit vectors, so a positive J favours parallel spins.", "The response is on a k-mesh of 432 points, with 212 empty bands and a smearing of 0.1 eV.", "The response leaves out the U with which the crystal was relaxed.", "The Curie–Weiss temperature is much rougher than an ordering temperature, and can have the wrong sign where couplings compete.", "The remaining notes are on the crystal's structure and ground state.", "In our tests on oxides, the gap in r²SCAN with a U missed measured ones by 0.5 eV on average, and was about as often too wide as too narrow.", "r²SCAN+U can choose the wrong magnetic order, or give one to a crystal that really has none."], "caution": "Some of these results are doubtful; see the notes after them.", "structure": {"cell": {"a": 7.15, "b": 9.997, "c": 3.125}, "sites": [["Mn", "2a", 0, 0, 0], ["Pd", "2b", 0.5, 0, 0], ["Pd", "4f", 0.25, 0.25, 0.5], ["O", "4j", 0, 0.1528, 0.5], ["O", "8p", 0.2088, 0.3732, 0]], "relaxed_in": "r²SCAN+U (U = 1.7 eV on Mn)", "starting_structure": "a calculated one, made by putting other elements into a structure from the Materials Project or the Crystallography Open Database and relaxing it with the learned potential PET-OMat"}, "values": {"neel_temperature_K": null}, "ground_state": {"method": "r²SCAN+U", "program": "dft", "energy_above_hull_meV_per_atom": 13, "magnetic_order": "antiferromagnetic"}, "notes_on_the_results": {"notes": ["Since this calculation closes the gap, none of the figures below is given as a value.", "In this calculation it is a metal, although the ground state has a gap, so what follows are a metal's couplings and may be far from the insulator's. Its spins are Mn 4.83 μB, with what they induce around them.", "The chief couplings in meV, each with the first atom's number of such neighbours and how their spins lie: Mn–Mn −15.0 (2 at 3.12 Å, opposed), −2.7 (4 at 6.15 Å, opposed), +1.0 (2 at 6.25 Å, parallel), −0.8 (8 at 6.89 Å, parallel).", "All of one atom's couplings add up to: Mn +35.3 meV. In such a sum each counts as positive where it favours this order. The model fades them out between 7 and 14 Å, and each sum is of the faded ones, though the chief couplings are given whole. In the model, parallel spins lie 40 meV per spin above this order, with the structure held.", "In the model this order is stable against every small turn, so no spiral, canting or other order lies lower.", "In a classical Monte Carlo (UppASD) it orders at 58 K, against 137 K in mean field. The Curie–Weiss temperature is −174 K.", "Magnons, by UppASD's linear spin-wave theory without anisotropy: their band is 16 meV wide, and long waves travel at 6.8 km/s in the fastest direction and 2.1 in the slowest. The higher magnons would be broadened by the electrons' spin flips."]}, "run_times": {"this_property": ["r²SCAN single point (20 atoms, 72 k-points, spin-polarised, light settings): 29 s on 4 vCPUs (AMD EPYC).", "r²SCAN single point with exchange couplings (20 atoms, 432 k-points, spin-polarised): 17 min on 32 vCPUs (AMD EPYC).", "UppASD, classical Heisenberg Monte Carlo temperature scan with the model's ground state and spin waves (2 spins and 112 couplings per cell, supercells of some thousands of spins): 22 s on 16 vCPUs (AMD EPYC).", "Together these used 9.1 vCPU-hours."]}}